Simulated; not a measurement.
{"formula": "Cr3CoAs4", "space_group": "P2/m", "property": "Bader charges", "method": {"name": "r²SCAN, with Bader's analysis of the density", "program": "our DFT code", "known_error": "In our tests on over 100 crystals, our DFT code's and VASP's mean charges of an element differed by 0.01 e in the median, and by about 0.3 e at most, in perchlorates, where our DFT code's match a calculation with all the electrons."}, "notes": ["Sites are numbered by element in the order of the structure's list, and are given only where an element's atoms differ by 0.05 e or more.", "A Bader charge is not an oxidation state: in a salt it's usually smaller, and in an alloy it also counts how the atoms share the space.", "Our own script averages the atoms' charges, and gives any maximum of the density on a bond between two like atoms of a non-metal or metalloid to those atoms.", "Electrons between the atoms, as in an electride, count as an atom's unless the density has a maximum there.", "The remaining notes are on the crystal's structure and ground state.", "r²SCAN puts the magnetic metals Cr, Fe and Co too low in energy beside many of their compounds, so one that has been made can seem unstable, most of all where that element is among its competing phases.", "r²SCAN can give a metal moments that are too large, or that the real one lacks, and can choose the wrong order.", "r²SCAN's large moments on Cr made several metals' volumes over 5% too large in our tests."], "caution": "The crystal's structure or ground state is in some doubt; see the notes after the results.", "structure": {"cell": {"a": 5.377, "b": 3.693, "c": 6.422, "beta": 90.19}, "sites": [["Cr", "1a", 0, 0, 0], ["Cr", "1d", 0.5, 0, 0], ["Cr", "1f", 0, 0.5, 0.5], ["Co", "1h", 0.5, 0.5, 0.5], ["As", "2m", 0.267, 0, 0.6598], ["As", "2n", 0.2575, 0.5, 0.1735]], "relaxed_in": "r²SCAN", "starting_structure": "a calculated one, made by putting other elements into a structure from the Materials Project or the Crystallography Open Database and relaxing it with the learned potential PET-OMat"}, "values": {"mean_charges_e": {"Cr": 0.95, "Co": 0.26, "As": -0.78}, "charges_of_unlike_sites_e": {"Cr1": 0.93, "Cr2": 0.93, "Cr3": 0.99, "As1": -0.71, "As2": -0.84}, "mean_basin_volumes_Å3": {"Cr": 10.9, "Co": 11.3, "As": 20.9}}, "ground_state": {"method": "r²SCAN", "program": "our DFT code", "energy_above_hull_meV_per_atom": 37, "magnetic_order": "ferrimagnetic"}, "notes_on_the_results": {"notes": ["The remaining notes are on the crystal's structure and ground state.", "The crystal's relaxation began in space group Pm with 8 atoms in the primitive cell, and ended within 0.03 Å of the higher symmetry of space group P2/m.", "A non-collinear magnetic order, of which none was calculated, is likely to be lower.", "Against the structure on which the magnetic orders were first compared, the lowest one's relaxation strains the crystal by up to 3.7% and shifts atoms by up to 0.10 Å."]}, "run_times": {"this_property": ["Our DFT code, r²SCAN single point with Bader charges (8 atoms, 672 k-points, spin-polarised): 55 s on 16 vCPUs (AMD EPYC)."]}}